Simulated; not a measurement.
{"formula": "La2Ir4ZnGa3", "space_group": "P-4m2", "property": "Bader charges", "method": {"name": "r²SCAN, with Bader's analysis of the density", "program": "our DFT code", "known_error": "In our tests on over 100 crystals, our DFT code's and VASP's mean charges of an element differed by 0.01 e in the median, and by about 0.3 e at most, in perchlorates, where our DFT code's match a calculation with all the electrons."}, "notes": ["Sites are numbered by element in the order of the structure's list, and are given only where an element's atoms differ by 0.05 e or more.", "A Bader charge is not an oxidation state: in a salt it's usually smaller, and in an alloy it also counts how the atoms share the space.", "Our own script averages the atoms' charges, and gives any maximum of the density on a bond between two like atoms of a non-metal or metalloid to those atoms.", "Electrons between the atoms, as in an electride, count as an atom's unless the density has a maximum there.", "The values leave out spin–orbit coupling."], "values": {"mean_charges_e": {"La": 1.67, "Ir": -1.23, "Zn": 0.32, "Ga": 0.42}, "charges_of_unlike_sites_e": {"Ir1": -1.04, "Ir2": -1.04, "Ir3": -1.43}, "mean_basin_volumes_Å3": {"La": 20.5, "Ir": 23.5, "Zn": 13.4, "Ga": 13.3}}, "structure": {"cell": {"a": 4.292, "c": 10.227}, "sites": [["La", "2g", 0, 0.5, 0.2415], ["Ir", "1a", 0, 0, 0], ["Ir", "1b", 0.5, 0.5, 0], ["Ir", "2g", 0, 0.5, 0.6322], ["Zn", "1c", 0.5, 0.5, 0.5], ["Ga", "1d", 0, 0, 0.5], ["Ga", "2g", 0, 0.5, 0.8765]], "relaxed_in": "r²SCAN", "starting_structure": "a calculated one from the Alexandria database"}, "ground_state": {"method": "r²SCAN", "program": "our DFT code", "energy_above_hull_meV_per_atom": 3, "magnetic_order": "none"}, "run_times": {"this_property": ["Our DFT code, r²SCAN single point with Bader charges (10 atoms, 486 k-points): 50 s on 4 vCPUs (AMD EPYC)."]}}